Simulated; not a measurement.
{"formula": "CaMgF4", "space_group": "C2/c", "property": "large polarons", "method": {"name": "r²SCAN, by Fröhlich's model and Feynman's solution of it, from the band masses, the Born charges and the vibrations at Γ", "program": "dft", "known_error": "In our tests on six simple semiconductors and halides, the electrons' coupling lay within 20% of the value that follows from measurements in five (listed by Devreese, arXiv:cond-mat/0004497) and was half of it in CuCl (whose measured phonon we took from memory), and holes, edges of d or f bands and compounds of Pb, Bi or Po weren't tested."}, "notes": ["Masses are in electron masses, at the polar phonons' energy from each band edge, and α is the Fröhlich coupling. The model leaves out short-range forces, which can trap a carrier whatever its α.", "Here k is in the reciprocal vectors of the cell that is given.", "The remaining notes are on the crystal's structure and ground state.", "The gap of a halide in r²SCAN is typically 25 to 35% too narrow, by our tests."], "caution": "Some of these results are doubtful; see the notes after them.", "structure": {"cell": {"a": 6.907, "b": 10.84, "c": 5.081, "beta": 129.5}, "sites": [["Ca", "4e", 0, 0.1375, 0.25], ["Mg", "4e", 0, 0.5882, 0.25], ["F", "8f", 0.1494, 0.2907, 0.6493], ["F", "8f", 0.238, 0.4711, 0.2339]], "relaxed_in": "r²SCAN", "starting_structure": "a calculated one from the Alexandria database"}, "values": {"electron_frohlich_coupling": 4.06, "electron_polaron_binding_meV": 243, "electron_polaron_mass_m_e": 1.5, "hole_frohlich_coupling": 15.5, "hole_polaron_binding_meV": null, "hole_polaron_mass_m_e": null, "mean_longitudinal_polar_phonon_meV": 56}, "ground_state": {"method": "r²SCAN", "program": "dft", "energy_above_hull_meV_per_atom": 36, "magnetic_order": "none"}, "notes_on_the_results": {"notes": ["ε∞ is 2.08 and ε₀ is 7.04, and 1/ε∞ − 1/ε₀, as a mean over directions, is 0.338. The longitudinal polar modes that screen most lie between 26 and 72 meV.", "Electrons, at Γ: the conductivity mass is 0.57, and α uses ⟨√m⟩² = 0.57. Summed over the polar modes, α is 4.06, and with a mean phonon of 56 meV the length √(ħ/2mω) is 10.8 Å. The polaron is bound by 243 meV, and its mass is 1.5.", "Holes, at the zone-boundary point k = (0, 1, 0): the conductivity mass is 7.3, and α uses ⟨√m⟩² = 8.4. Summed over the polar modes, α is 15.52, and with a mean phonon of 56 meV the length √(ħ/2mω) is 2.8 Å. The polaron is bound by 1600 meV, and its mass is 11000. With the band's anisotropy, the coupling is taken to add to the polaron's mass as α = 17.28 would in a round band. By direction and band, the masses run from about 4.1 to 15 or more, so one mass stands for them only roughly. The polaron's binding and mass count as no value, since so strongly coupled a carrier may well trap itself and hop, which a large polaron's model doesn't describe.", "The remaining notes are on the crystal's structure and ground state.", "Learned potentials relaxed some other structures of this formula and put them higher, and DFT didn't calculate them, so one may still be lower."]}, "run_times": {"this_property": ["r²SCAN DFPT Γ-point phonons, permittivity and Born charges with their ground state (12 atoms, 75 k-points, further k-points of its own for the field's response): 17 s on 16 vCPUs (AMD EPYC).", "r²SCAN single point with band energies, 2 runs (12 atoms, 75 k-points, bands at 98 k-points): 19 to 20 s each on 4 vCPUs (Intel Xeon).", "Together these used 7.1 vCPU-minutes."]}}